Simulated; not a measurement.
{"formula": "RbGaAl2Cl8", "space_group": "R-3", "property": "band gap", "method": {"name": "HSE06, without phonons or spin–orbit coupling, but for the values that name the coupling", "program": "dft"}, "notes": ["HSE06's band edges were sought on its k-mesh, at points where the ground state's bands lie at or near their edges, and where its own levels pointed to a narrower gap. So a place that symmetry doesn't fix is usually taken from those bands, and is only rough.", "Coordinates of k are in the reciprocal axes of the conventional cell."], "structure": {"cell": {"a": 6.526, "c": 27.157}, "sites": [["Rb", "3a", 0, 0, 0], ["Ga", "3b", 0, 0, 0.5], ["Al", "6c", 0, 0, 0.2555], ["Cl", "6c", 0, 0, 0.3343], ["Cl", "18f", 0.0009, 0.3824, 0.437]], "relaxed_in": "r²SCAN+rVV10", "starting_structure": "a calculated one from the Alexandria database"}, "values": {"band_gap_eV": 5.43, "gap_type": "indirect", "valence_top_at": "near k = (0.1, 0.14, 0.17)", "conduction_bottom_at": "zone-boundary point k = (0, 0, 1.5)", "least_direct_gap_eV": 5.46, "least_direct_gap_at": "zone-boundary point k = (0, 0, 1.5)", "band_gap_with_spin_orbit_eV": 5.43}, "ground_state": {"method": "r²SCAN+rVV10", "program": "dft", "energy_above_hull_meV_per_atom": 24, "band_gap_eV": 4.78, "magnetic_order": "none"}, "notes_on_the_results": {"notes": ["Spin–orbit coupling doesn't change the gap in r²SCAN on this structure, and so is taken not to change HSE06's."], "on_the_method": {"known_error": "In our tests on ten ionic halides to which it gave 4 to 6 eV, HSE06 was 1.1 to 2.6 eV narrower than the measured band gap."}}, "run_times": {"this_property": ["HSE06 single point with band energies (12 atoms, 25 k-points, bands at 5 k-points): 16 s on 16 vCPUs (AMD EPYC).", "r²SCAN single point, 2 runs (12 atoms): 5 s (32 k-points) and 12 s (196 k-points) on 4 vCPUs (Intel Xeon).", "r²SCAN single point with band energies (12 atoms, 32 k-points, bands at 51 k-points): 6 s on 16 vCPUs (AMD EPYC).", "r²SCAN single point with band energies (12 atoms, 32 k-points, bands at 18 k-points): 6 s on 4 vCPUs (Intel Xeon).", "r²SCAN+SOC single point with band energies (12 atoms, 32 k-points, with a search for the band edges over many further k-points): 7 s on 16 vCPUs (AMD EPYC).", "Together these used 9.3 vCPU-minutes.", "Of these, the runs added for a study of the band edges with spin–orbit coupling (methods run: r²SCAN, r²SCAN+SOC) used 5.0 vCPU-minutes.", "A calculation may also rest on runs that weren't added for it."]}}